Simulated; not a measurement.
{"formula": "CsPb(CO3)F", "space_group": "P-6m2", "property": "shifts of the vibrations at Γ with pressure", "method": {"name": "harmonic modes at Γ, from force constants by perturbation theory in r²SCAN, in cells with 2% less and more volume, with the shape and atoms relaxed", "program": "The DFT code, with our own scripts for the modes and their slopes", "known_error": "In our tests on 14 insulators without moments, half of 62 measured slopes, all under 10 cm⁻¹ per GPa, were met within 0.4, and nine in ten within 1.1."}, "notes": ["A Grüneisen parameter is −d ln ν/d ln V, and a slope is that times the frequency over the bulk modulus, both at zero pressure and 0 K.", "A line whose frequency is imaginary or zero is given no shift.", "In our tests, two codes' Grüneisen parameters differed by up to 0.15 for lines above 170 cm⁻¹, and mostly by up to 0.4 for those from 90 to 150, and none under 90 was compared. For a line near 90 cm⁻¹ that pressure softens fast, they were −5.9 and −4.4.", "Polar modes are taken at their transverse frequencies.", "A negative frequency is an imaginary one.", "The vibrations are calculated without spin–orbit coupling, which can shift them with such heavy atoms.", "The remaining notes are on the crystal's structure and ground state.", "The gap in r²SCAN is typically 20 to 30% too narrow, by our tests.", "With spin–orbit coupling a gap in r²SCAN is usually too narrow, so it needn't be nearer the real one than the gap without."], "caution": "Some of these results are doubtful; see the notes after them.", "values": {"highest_mode_slope_cm-1_per_GPa": null, "highest_mode_gruneisen_parameter": null, "least_gruneisen_parameter_of_modes_from_50_cm-1": null, "modes": [{"frequency_cm-1": -98, "symmetry": "A2″", "allowed_in": "infrared", "gruneisen_parameter": null, "slope_cm-1_per_GPa": null, "kinetic_energy_and_motion": "F 92%"}, {"frequency_cm-1": 50, "symmetry": "E′", "allowed_in": "Raman and infrared", "gruneisen_parameter": null, "slope_cm-1_per_GPa": null, "kinetic_energy_and_motion": "O 52%, Pb 26%; shifts CO₃ groups"}, {"frequency_cm-1": 75, "symmetry": "E′", "allowed_in": "Raman and infrared", "gruneisen_parameter": null, "slope_cm-1_per_GPa": null, "kinetic_energy_and_motion": "Cs 59%, Pb 20%"}, {"frequency_cm-1": 81, "symmetry": "A2″", "allowed_in": "infrared", "gruneisen_parameter": null, "slope_cm-1_per_GPa": null, "kinetic_energy_and_motion": "Pb 48%, Cs 47%"}, {"frequency_cm-1": 130, "symmetry": "E′", "allowed_in": "Raman and infrared", "gruneisen_parameter": null, "slope_cm-1_per_GPa": null, "kinetic_energy_and_motion": "F 85%"}, {"frequency_cm-1": 135, "symmetry": "A2′", "allowed_in": "neither Raman nor infrared", "gruneisen_parameter": null, "slope_cm-1_per_GPa": null, "kinetic_energy_and_motion": "O 100%; turns CO₃ groups"}, {"frequency_cm-1": 137, "symmetry": "A2″", "allowed_in": "infrared", "gruneisen_parameter": null, "slope_cm-1_per_GPa": null, "kinetic_energy_and_motion": "O 59%, Cs 20%, C 15%; shifts CO₃ groups"}, {"frequency_cm-1": 142, "symmetry": "E″", "allowed_in": "Raman", "gruneisen_parameter": null, "slope_cm-1_per_GPa": null, "kinetic_energy_and_motion": "O 100%; turns CO₃ groups"}, {"frequency_cm-1": 683, "symmetry": "E′", "allowed_in": "Raman and infrared", "gruneisen_parameter": null, "slope_cm-1_per_GPa": null, "kinetic_energy_and_motion": "O 92%; bends CO₃ groups"}, {"frequency_cm-1": 847, "symmetry": "A2″", "allowed_in": "infrared", "gruneisen_parameter": null, "slope_cm-1_per_GPa": null, "kinetic_energy_and_motion": "C 79%, O 21%; bends CO₃ groups"}, {"frequency_cm-1": 1071, "symmetry": "A1′", "allowed_in": "Raman", "gruneisen_parameter": null, "slope_cm-1_per_GPa": null, "kinetic_energy_and_motion": "O 100%; stretches C–O symmetrically"}, {"frequency_cm-1": 1424, "symmetry": "E′", "allowed_in": "Raman and infrared", "gruneisen_parameter": null, "slope_cm-1_per_GPa": null, "kinetic_energy_and_motion": "C 73%, O 27%; stretches C–O antisymmetrically"}], "bulk_modulus_GPa": 49, "percent_change_of_axes_for_1_percent_of_volume": {"a": 0.33, "c": 0.34}}, "structure": {"cell": {"a": 5.414, "c": 4.985}, "sites": [["Cs", "1a", 0, 0, 0], ["Pb", "1d", "1/3", "2/3", 0.5], ["C", "1f", "2/3", "1/3", 0.5], ["O", "3k", 0.8041, 0.1959, 0.5], ["F", "1c", "1/3", "2/3", 0]], "relaxed_in": "r²SCAN", "starting_structure": "a measured one from the Crystallography Open Database"}, "ground_state": {"method": "r²SCAN", "program": "dft", "energy_above_hull_meV_per_atom": 0, "magnetic_order": "none"}, "notes_on_the_results": {"notes": ["An imaginary frequency means that in r²SCAN the crystal would distort along that vibration. Moving the atoms along the vibration at 98i cm⁻¹ would lower the space group to P3m1.", "No shift counts as a value, since the structure is unstable as calculated.", "Its harmonic spectrum, by frozen waves, has a mode of 98i cm⁻¹ at Γ, so the crystal may distort at 0 K, and all of this is for the undistorted structure."]}, "run_times": {"this_property": ["r²SCAN relaxation in a fixed cell, 5 runs (7 atoms, 392 k-points): from 11 s (1 step) to 21 s (3 steps) on 4 vCPUs (AMD EPYC), summing to 78 s.", "r²SCAN DFPT Γ-point phonons with their ground state, 3 runs (7 atoms, 5×5×5 k-mesh): 36 to 37 s each on 4 vCPUs (Intel Xeon), summing to 1.8 min.", "Together these used 13 vCPU-minutes."]}}